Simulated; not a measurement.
{"formula": "BaMgSi", "space_group": "P4/nmm", "property": "surface energy and work function", "of": {"face": "(1 0 0)", "termination": "BaMgSi, with BaMgSi at 2.32 Å beneath it as cut"}, "method": {"name": "r²SCAN on a slab", "program": "dft", "known_error": "In our r²SCAN tests, work functions were 0.2 eV too low on average and up to 0.7 (37 faces of 16 crystals), and five elements' mean surface energies within 21% of measurement; compounds' are untested."}, "notes": ["The surface stress is rough: in our test on one face of a metal, it went from 0.8 to 1.9 N/m with the mesh and the thickness.", "The slab is bare and stoichiometric. A learned potential (PET-OMat) chose its cut and starting positions, from which r²SCAN relaxed it. A reconstruction may have been missed, and no other thickness was tried."], "caution": "The crystal's structure or ground state is in some doubt; see the notes after the results.", "values": {"surface_energy_J_per_m2": 0.83, "work_function_eV": 2.64, "tensile_surface_stress_averaged_over_directions_N_per_m": 0.3, "outer_atoms_move_out_from_slab_middle_A": {"Ba": 0.06, "Mg": -0.11, "Si": -0.28}}, "structure": {"origin_choice": 2, "cell": {"a": 4.651, "c": 7.87}, "sites": [["Ba", "2c", 0.25, 0.25, 0.3381], ["Mg", "2a", 0.75, 0.25, 0], ["Si", "2c", 0.25, 0.25, 0.7976]], "relaxed_in": "r²SCAN", "starting_structure": "a measured one from the Crystallography Open Database", "slab": {"atoms": 18, "thickness_A": 14.0, "surface_cell": {"a": 4.65, "b": 7.87, "gamma": 90.0}}}, "ground_state": {"method": "r²SCAN", "program": "dft", "energy_above_hull_meV_per_atom": 0, "magnetic_order": "none"}, "notes_on_the_results": {"notes": ["The cut breaks 10.9 Ba–Si (3.46 Å), 5.5 Ba–Ba (4.16 Å), 5.5 Ba–Mg (3.53 Å), 5.5 Mg–Mg (3.29 Å) and 5.5 Mg–Si (2.82 Å) bonds per nm², for the two new faces together.", "Another cut of this face gives 0.93 J/m².", "The remaining notes are on the crystal's structure and ground state.", "Learned potentials relaxed some other structures of this formula and put them higher, and DFT didn't calculate them, so one may still be lower."]}, "run_times": {"this_property": ["The learned potential PET-OMat, first guess at the structure, which DFT may not use (6 atoms): 8 s on 4 vCPUs (Intel Xeon).", "The learned potential PET-OMat, screening and relaxations of candidate slabs, 3 runs (at most 112 atoms): from 28 s (1 face) to 1.8 min (12 faces) on 16 vCPUs (Intel Xeon), summing to 2.9 min.", "r²SCAN relaxation in a fixed cell, 4 runs (cell with vacuum): from 11 s (12 atoms, 64 k-points, 4 steps) to 80 s (36 atoms, 24 k-points, 5 steps) on 16 vCPUs (AMD EPYC), summing to 2.4 min.", "r²SCAN single point, 4 runs: from 18 s (6 atoms, 1,296 k-points) to 38 s (6 atoms, 1,224 k-points) on 4 vCPUs (AMD EPYC), summing to 1.8 min.", "r²SCAN single point, 4 runs: from 17 s (12 atoms, 672 k-points) to 2.0 min (36 atoms, 48 k-points, cell with vacuum) on 16 vCPUs (AMD EPYC), summing to 3.0 min.", "Together these used 2.3 vCPU-hours.", "These runs were for 4 cuts of its faces together."]}}